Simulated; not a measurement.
{"formula": "La8Ir4Ag", "space_group": "C2/m", "property": "Mössbauer parameters", "of": {"nucleus": "193Ir"}, "method": {"name": "r²SCAN", "program": "dft", "known_error": "These runs use's own PAW data, which differ from the ground state's."}, "notes": ["Spin–orbit coupling is left out, which can move the gradients at and beside Ir. In our tests it moved some heavy elements' by next to nothing, and Bi's in Bi₂Se₃ by over half."], "structure": {"cell": {"a": 18.33, "b": 4.281, "c": 12.44, "beta": 123.92}, "sites": [["La", "4i", 0.0799, 0, 0.6639], ["La", "4i", 0.1761, 0, 0.0246], ["La", "4i", 0.277, 0, 0.4028], ["La", "4i", 0.4527, 0, 0.7628], ["Ir", "4i", 0.1216, 0, 0.434], ["Ir", "4i", 0.3644, 0, 0.1587], ["Ag", "2a", 0, 0, 0]], "relaxed_in": "r²SCAN", "starting_structure": "a calculated one from the Alexandria database"}, "values": {"sites": {"Ir1": {"isomer_shift_mm_per_s": 3.16, "quadrupole_splitting_mm_per_s": -4.3, "Vzz_1e21_V_per_m2": -27.2, "asymmetry": 0.39, "Vzz_axis": "towards a neighbouring La"}, "Ir2": {"isomer_shift_mm_per_s": 3.62, "quadrupole_splitting_mm_per_s": -2.44, "Vzz_1e21_V_per_m2": -15.8, "asymmetry": 0.02, "Vzz_axis": "at 66° to its shortest bond (to La)"}}, "mean_isomer_shift_mm_per_s": 3.39}, "ground_state": {"method": "r²SCAN", "program": "dft", "energy_above_hull_meV_per_atom": 25, "magnetic_order": "none"}, "notes_on_the_results": {"notes": ["The parameters are for atoms at rest. Velocities are for the γ ray of 73 keV. The splitting has the sign of eQVzz, for the ground level's tabulated quadrupole moment Q of +751 mb (Stone, IAEA, INDC(NDS)-0833, 2021). A site's number counts its element's sites in the structure's order.", "By Löwdin's projections in the DFT code, Ir1's d orbitals hold 8.11 electrons, and dxy + dx²−y² − (dxz + dyz)/2 − dz² is −0.03, with z along the axis of Vzz; Ir2's d orbitals hold 8.10 electrons, and dxy + dx²−y² − (dxz + dyz)/2 − dz² is −0.03, with z along the axis of Vzz. These counts move charge from anions to cations, so they compare only between sites with like neighbours, and to about 0.03 electron. A positive imbalance makes Vzz more positive, but uneven p orbitals, which aren't counted, often outweigh it.", "The isomer shift is against Ir metal, from the density at the nucleus by a straight line that is fitted to the measured shifts of 7 sites. So few sites make the known error itself unsure, and five of them are complex ions, which we calculated in salts of our own choice."]}, "run_times": {"this_property": ["r²SCAN single point with electric field gradients (13 atoms, 480 k-points): 1.7 min on 16 vCPUs (Intel Xeon).", "r²SCAN single point with electric field gradients on a coarser k-mesh as a check (13 atoms, 240 k-points): 3.1 min on 4 vCPUs (Intel Xeon).", "r²SCAN single point (13 atoms, 240 k-points): 32 s on 16 vCPUs (AMD EPYC).", "Together these used 48 vCPU-minutes."]}}